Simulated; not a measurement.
{"formula": "Rb2WCl6", "space_group": "C2/m", "property": "orbital make-up of the electronic states", "method": {"name": "r²SCAN+U+rVV10 (U = 3 eV on W), with Löwdin's projections of the states", "program": "our DFT code", "known_error": "In our tests on eleven compounds of Cr to Ni, VASP's U, which acts on other orbitals than our DFT code's, gave the d states 1 to 9 points more of the valence edge, in one made the lowest empty state another band's, and moved the d states' centre up by up to 0.4 eV and the anion's p down by up to 0.6 in the five where those were compared, while another choice of orbitals often changes a share by 10 to 60% of itself."}, "notes": ["Our DFT code projects the states on free atoms' orbitals, made orthogonal by Löwdin's method, and our own script averages over energy, so counts and shares are approximate.", "A shell's centre is the mean energy of the middle 80% of its filled states, over all its element's atoms, and its marks are the means around their 10% and 90% points. Its count includes its share of the bonds, so a formally empty shell has one too.", "Energies are from the valence-band top, and states are counted down to −17 eV. A shell may have gaps between its marks, so its centre is a mean and needn't be a level. Weight in a distant band can pull a mark far out, and the centre too.", "The U lowers the filled states of the shell that it acts on and raises the empty ones, so these figures depend on its size.", "The shares of the highest filled and the lowest empty state are means over any states that are degenerate with them. Those within 0.3 eV can differ, since a flatter band nearby can outweigh that state.", "The rest of the states lies in shells that aren't named, such as most elements' outer s, or in no orbital, as between the atoms. Most metals' empty p shells aren't projected on, so their neighbours' counts and shares take in part of that weight.", "These states are calculated without spin–orbit coupling, which would split Rb 4p and W 5d.", "The remaining notes are on the crystal's structure and ground state.", "The magnetic orders were compared without spin–orbit coupling, which is strong on W, and can change which is lowest.", "r²SCAN+U+rVV10 can choose the wrong magnetic order, or give one to a crystal that really has none.", "With a U, an order of the d orbitals can distort a crystal far more than it really does."], "caution": "The crystal's structure or ground state is in some doubt; see the notes after the results.", "values": {"filled_shells": {"Rb 4p": {"electrons_per_atom": 6.0, "centre_eV": -9.52, "lower_mark_eV": -9.6, "upper_mark_eV": -9.5}, "W 5d": {"electrons_per_atom": 4.2, "centre_eV": null, "lower_mark_eV": null, "upper_mark_eV": -0.2}, "Cl 3p": {"electrons_per_atom": 5.5, "centre_eV": -2.53, "lower_mark_eV": -4.3, "upper_mark_eV": -1.3}}, "shares_within_0.3_eV_of_the_valence_band_top_percent": {"Cl 3p": 51, "W 5d": 46, "the rest": 3}, "shares_within_0.3_eV_of_the_conduction_band_bottom_percent": {"W 5d": 74, "Cl 3p": 23, "the rest": 3}, "shares_of_the_highest_filled_state_percent": {"Cl 3p": 52, "W 5d": 45, "the rest": 2}, "shares_of_the_lowest_empty_state_percent": {"W 5d": 75, "Cl 3p": 21, "the rest": 4}}, "structure": {"cell": {"a": 12.179, "b": 6.978, "c": 6.996, "beta": 124.64}, "sites": [["Rb", "4i", 0.2501, 0, 0.7505], ["W", "2a", 0, 0, 0], ["Cl", "4i", 0.2401, 0, 0.2405], ["Cl", "8j", 0.0001, 0.242, 0.2423]], "relaxed_in": "r²SCAN+U+rVV10 (U = 3 eV on W)", "starting_structure": "a measured one from the Crystallography Open Database"}, "ground_state": {"method": "r²SCAN+U+rVV10", "program": "our DFT code", "energy_above_hull_meV_per_atom": 0, "magnetic_order": "antiferromagnetic"}, "notes_on_the_results": {"notes": ["Part of W 5d lies far down, among the s bands, which pull its lower mark down to −8.7 eV, and can pull its centre too, which comes out at −3.45 eV, so neither is given as a value.", "The highest energy at which Rb 4p holds most of the states is −9.45 eV, and the next band begins 4.10 eV above that.", "The remaining notes are on the crystal's structure and ground state.", "The crystal's structure is within 0.1 Å of space group Fm-3m.", "The crystal's relaxation began in space group Fm-3m with 9 atoms in the primitive cell, and didn't keep that symmetry.", "The spins lie 7.0 Å or more apart and hardly couple, so they would be paramagnetic at all but the lowest temperatures.", "The electrons with a U may settle in several states, and this is the lowest that a search found in this cell.", "The gap in r²SCAN+U+rVV10 may be too narrow, but a U on Mo or W can also open a gap in a crystal that is really a metal."]}, "run_times": {"this_property": ["Our DFT code, r²SCAN+U+rVV10 single point with density of states (18 atoms, 48 k-points, 384-point k-mesh for the density of states, spin-polarised): 51 s on 16 vCPUs (AMD EPYC)."]}}